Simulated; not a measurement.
{"formula": "Zr4CoBi2", "space_group": "I4/mcm", "property": "magnetic ground state among collinear orders", "method": {"name": "r²SCAN", "program": "dft", "known_error": "On metals of V to Ni other than oxides and halides in our tests, it told rightly whether a magnet has a net moment or is an antiferromagnet in 82 of 96, made strong magnets' net moments 14% too large on average, and gave moments to 13 of 22 that have no magnetic order. Its competing phases and elements may have used any of our builds. Put on one zero, their energies agreed within 0.13 meV per atom in nine of ten, but about one magnetic run in fifty ended in another state."}, "notes": ["The values leave out spin–orbit coupling.", "r²SCAN puts the magnetic metals Cr, Fe and Co too low in energy beside many of their compounds, so one that has been made can seem unstable, most of all where that element is among its competing phases."], "structure": {"cell": {"a": 11.129, "c": 5.225}, "sites": [["Zr", "16k", 0.0815, 0.1966, 0], ["Co", "4a", 0, 0, 0.25], ["Bi", "8h", 0.1407, 0.6407, 0]], "relaxed_in": "r²SCAN", "starting_structure": "a calculated one, made by putting other elements into a structure from the Materials Project or the Crystallography Open Database and relaxing it with the learned potential PET-OMat"}, "values": {"magnetic_order": "none", "kind_of_order_is_decided_in_this_method": true, "net_moment_μB_per_formula_unit": 0.0}, "ground_state": {"method": "r²SCAN", "program": "dft", "energy_above_hull_meV_per_atom": 11}, "notes_on_the_results": {"notes": ["No lower state came from starting with parallel or opposed spins."]}}